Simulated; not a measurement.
{"material": "amorphous Zn₅₁Si₃₀W₁₉ oxide", "nominal_atomic_percent": {"O": 62.69, "Si": 11.19, "W": 7.09, "Zn": 19.03}, "how_its_cells_were_made": "The learned potential PET-MAD-S 1.6 cooled 6 melts of about 99 atoms (starting temperature 3300 to 4300 K) at 73 to 94 K/ps, with its pressure corrected to DFT's, to 45% of their starting temperature, and then to 300 K in a few ps. VASP, in r²SCAN+rVV10 without spin, then relaxed each glass's atoms and volume at 0 K. Springs kept the hot anions from pairing. So fast a quench leaves more disorder than a real glass has, and the composition may really crystallise or unmix.", "cell": "Number 5 of 6. One cell's values scatter about the glass's.", "atoms_in_the_cell": {"O": 62, "Si": 11, "W": 7, "Zn": 19}, "structure": {"method": "A learned potential's quench, last relaxed in r²SCAN+rVV10 by our DFT code.", "cubic_cell_side_angstrom": 11.085, "positions_angstrom": {"O": [[7.92, 10.94, 3.14], [0.18, 7.99, 4.91], [10.12, 8.03, 10.62], [3.34, 9.72, 4.17], [1.43, 9.72, 0.44], [0.7, 4.83, 2.89], [10.9, 9.98, 6.64], [0.57, 2.25, 7.07], [5.39, 8.09, 3.54], [2.3, 6.39, 9.41], [6.91, 3.04, 10.05], [11.02, 5.38, 9.92], [4.55, 4.66, 10.04], [0.86, 8.39, 8.48], [6.77, 1.92, 4.62], [9.95, 10.18, 9.05], [9.67, 3.35, 3.34], [7.95, 9.33, 7.66], [7.66, 5.63, 3.79], [6.91, 5.23, 1.06], [1.1, 7.01, 1.22], [5.41, 3.39, 7.55], [8.61, 0.89, 10.26], [3.44, 2.07, 3.25], [10.83, 4.4, 5.42], [3.02, 3.58, 5.24], [7.73, 0.97, 7.66], [1.82, 4.44, 0.19], [2.91, 8.74, 6.81], [0.93, 2.44, 4.11], [4.04, 6.25, 7.33], [10.81, 10.59, 4.33], [7.55, 7.99, 2.09], [4.78, 2.58, 1.08], [2.89, 7.28, 3.7], [5.55, 0.63, 2.62], [9.6, 3.18, 8.45], [0.61, 1.97, 10.16], [7.66, 2.29, 2.15], [1.51, 6.28, 6.66], [3.69, 9.82, 10.17], [1.85, 3.86, 8.65], [1.27, 0.02, 8.37], [8.86, 8.85, 5.2], [2.39, 0.88, 5.49], [3.65, 8.88, 1.63], [6.57, 9.94, 5.38], [6.48, 10.49, 9.61], [9.51, 3.55, 0.69], [3.28, 0.35, 1.23], [9.62, 6.15, 1.68], [4.83, 0.23, 7.13], [8.28, 4.19, 6.31], [10.18, 1.25, 1.72], [6.93, 5.61, 8.73], [9.48, 1.76, 5.85], [3.26, 1.6, 9.13], [9.73, 6.46, 7.37], [3.9, 5.16, 2.14], [6.91, 7.4, 6.16], [10.29, 9.01, 2.17], [5.41, 4.85, 5.02]], "Si": [[3.86, 8.51, 3.2], [9.34, 2.55, 1.95], [3.1, 9.96, 0.53], [1.5, 4.98, 9.78], [4.23, 1.37, 2.01], [2.49, 2.2, 4.59], [0.05, 3.8, 3.89], [6.98, 1.15, 3.19], [7.52, 8.92, 6.19], [0.21, 9.87, 8.24], [10.39, 9.32, 5.23]], "W": [[7.92, 6.27, 2.12], [0.16, 8.44, 0.81], [8.06, 10.89, 8.95], [2.56, 7.18, 7.71], [1.58, 1.9, 8.71], [5.95, 4.17, 9.08], [9.81, 3.23, 6.71]], "Zn": [[2.21, 5.97, 2.44], [5.91, 6.66, 4.7], [4.57, 10.93, 8.95], [0.39, 0.77, 5.7], [6.57, 3.33, 0.83], [6.42, 0.71, 6.23], [6.9, 9.32, 3.43], [10.79, 6.37, 5.84], [4.15, 4.44, 6.55], [10.47, 7.0, 9.0], [7.07, 3.86, 4.85], [9.83, 10.82, 2.7], [7.92, 6.1, 7.19], [10.97, 4.94, 0.87], [2.02, 8.43, 5.01], [9.75, 2.39, 10.23], [3.75, 10.53, 5.88], [4.11, 4.33, 3.73], [3.65, 4.1, 0.59]]}}, "density": {"method": "The volume that VASP's r²SCAN+rVV10 gave after the learned potential's quench.", "known_error": "It was 4% from the measured density (root mean square) in 45 oxide glasses and dense films.", "g_per_cm3": 4.67}, "thermal_conductivity": {"method": "Calculated by the harmonic theory of Allen and Feldman, in r²SCAN+rVV10 without spin, by our plane-wave PAW DFT code. That relaxed the cell's atoms again at its volume, to 0.003 eV/Å, and found its force constants by perturbation theory, at 500 eV and Γ. They were interpolated to 4×4×4 wavevectors, with the long-ranged forces of the Born charges. A mode's diffusivity sums its couplings to the others by the heat flux, and we gave that sum's delta function a Gaussian's standard deviation of 1.1 meV, which is four spacings of the lower half of the modes. The modes have Bose–Einstein statistics, and the structure is frozen at every temperature. Anharmonicity, the long free paths of sound waves, any electrons' heat and a film's interfaces are left out.", "known_error": "It usually reads low, and it failed its check on films. For about 55 bulk oxide glasses at room temperature, it gave a median 0.8 of the measured value, and 0.65 to 1.1 for eight in ten. About a quarter of those were measured as diffusivities, which we multiplied by our own heat capacities. For 19 oxide and nitride films the median was 0.8 too, but that range was 0.5 to 1.6, and it predicted the changes between one laboratory's films no better than assuming none. In–Zn and In–Ga–Zn oxides read 0.45 to 0.75, and no oxide of Hf or Zr could be checked. Other temperatures are nearly unchecked, and the cold values can be much lower still, as Si₃N₄'s was at 100 K.", "at_300_k_w_per_m_k": 0.552, "along_x_y_and_z_at_300_k_w_per_m_k": [0.562, 0.567, 0.526], "by_temperature_w_per_m_k": {"100 K": 0.343, "150 K": 0.431, "200 K": 0.486, "250 K": 0.524, "300 K": 0.552, "400 K": 0.59, "500 K": 0.613, "600 K": 0.628}}, "dielectric_response": {"method": "Perturbation theory in r²SCAN+rVV10 by our DFT code, on a shifted 2×2×2 mesh, with the ions' part from the harmonic modes at Γ. One soft mode can dominate that part in a cell.", "known_error": "These weren't themselves checked against measurements. In 356 oxide cells both constants were a median 2% above those of a method in VASP, whose static constant erred by about 25% against measured oxides. That one was 1.6 to 1.8 times too high for five of nine films with much La or Zr, and only 0.4 to 0.6 of the four highest measured constants, those of Nb₂O₅, SrTa₂O₆, LaLuO₃ and a bismuth borate.", "electronic_dielectric_constant": 3.09, "static_dielectric_constant": 9.02, "mean_born_charges_e": {"O": -1.75, "Si": 3.33, "W": 4.42, "Zn": 2.16}}, "run_times": ["r²SCAN+rVV10 relaxation, perturbation theory with a field and Allen–Feldman sums in our DFT code (99 atoms): 548 s on 16 vCPUs (AMD EPYC)."]}